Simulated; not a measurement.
{"formula": "Gd(SeO4)Cl", "space_group": "C2/m", "property": "refractive index and optical absorption", "method": {"name": "r²SCAN by independent particles, moved to HSE06's gap, without excitons, local fields, phonons or spin–orbit coupling", "program": "dft", "known_error": "We have no test on magnets, and in our tests on 54 other crystals with direct gaps over 1.2 eV, it missed the refractive index measured below the gap by 3% on average."}, "notes": ["The remaining notes are on the crystal's structure and ground state.", "The gap in r²SCAN is typically 20 to 30% too narrow, by our tests.", "r²SCAN can choose the wrong magnetic order, or give one to a crystal that really has none."], "caution": "The crystal's structure or ground state is in some doubt; see the notes after the results.", "values": {"refractive_index_at_long_wavelengths": 1.8, "electronic_permittivity": 3.25, "refractive_index_at_589_nm": 1.83, "refractive_index_at_589_nm_by_polarisation": {"along b": 1.76, "along c": 1.85, "perpendicular to the bc plane": 1.88}, "birefringence_at_long_wavelengths": 0.115, "birefringence_at_589_nm": 0.125, "abbe_number": 43, "onset_of_direct_absorption_at_1_per_μm_eV": 4.98, "onset_above_band_gap_eV": 0.36, "onset_of_direct_absorption_at_10_per_μm_eV": 5.97, "direct_absorption_at_589_nm_per_μm": 0, "efficiency_of_an_ideal_solar_cell_0.5_μm_thick_by_direct_absorption_percent": 0.0}, "structure": {"cell": {"a": 9.983, "b": 7.155, "c": 6.672, "beta": 104.46}, "sites": [["Gd", "4i", 0.2233, 0, 0.1293], ["Se", "4i", 0.364, 0, 0.7318], ["Cl", "4i", 0.0214, 0, 0.7647], ["O", "4i", 0.2777, 0, 0.492], ["O", "4i", 0.4706, 0, 0.2422], ["O", "8j", 0.1856, 0.3235, 0.14]], "relaxed_in": "r²SCAN", "starting_structure": "a calculated one from the Open Quantum Materials Database"}, "ground_state": {"method": "r²SCAN", "program": "dft", "energy_above_hull_meV_per_atom": 0, "magnetic_order": "ferromagnetic", "kind_of_order_is_decided_in_this_method": false}, "notes_on_the_results": {"notes": ["Every transition is moved up by 1.15 eV, which makes the least direct gap 4.63 eV, as in HSE06. That is also its band gap, to within 0.02 eV.", "The transition across r²SCAN's least direct gap, at Γ, is weak: its Kane energy 2|p|²/m is 0.10 eV, as a mean over polarisations. The first transition at that point whose mean Kane energy is 1 eV or more lies 0.96 eV higher.", "Direct absorption that is under 1 per μm, but can still matter in a thick piece, begins at the least direct gap of 4.63 eV.", "Some polarisation reaches 1 per μm at 4.75 eV, and at 5.15 eV all of them do, a spread of 0.40 eV. The first polarisation lies at 26° from c and the last along b, 90° apart. In between, the strongest absorption falls back to 1.2 per μm, at 4.86 eV.", "Up to 12 eV, the mean ε₂, smoothed by 0.1 eV, has a peak of 4.2 at 8.9 eV.", "In a magnet one shift for all transitions is crude, and those within an ion's own shell, which colour many such crystals, are missing. Local fields, which are strong in a molecule or a molecular ion, would lower the index most along its bonds, and can halve the birefringence. r²SCAN misplaces the f levels of Gd, so the transitions from or to them are unreliable.", "The onsets share the error of HSE06's gap. In our tests on crystals other than halides to which it gave 4 to 6 eV, HSE06 missed 14 measured band gaps by 0.4 eV on average, nearly always too narrow, and 28 edges of absorption by as much, either way.", "The remaining notes are on the crystal's structure and ground state.", "The magnetic order is undecided, since the lowest states are too close to rank with confidence.", "The gap depends on the order: in r²SCAN and on the same k-points, another state, with opposed spins and no net moment, has a gap that is 0.10 eV wider."]}, "run_times": {"this_property": ["HSE06 single point with band energies (14 atoms, 3×3×3 k-mesh, bands at 10 k-points, spin-polarised): 17 s on 16 vCPUs (AMD EPYC).", "r²SCAN single point with independent-particle optics (14 atoms, 180 k-points, 45-point k-mesh for the optics, 144 bands, k·p interpolation between the k-points, spin-polarised): 21 s on 16 vCPUs (AMD EPYC).", "r²SCAN single point with independent-particle optics (14 atoms, 180 k-points, 1 k-point for the optics, 48 empty bands, spin-polarised): 22 s on 16 vCPUs (AMD EPYC).", "Together these used 16 vCPU-minutes."]}}